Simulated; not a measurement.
{"formula": "La2Ru3Ga5", "space_group": "Ibam", "property": "magnetic ground state among collinear orders", "method": {"name": "r²SCAN", "program": "dft", "known_error": "On metals with no moment on V to Ni or in an f shell in our tests, it told rightly whether a magnet has a net moment or is an antiferromagnet in 4 of 7, gave moments to 7 of 18 that have no magnetic order, and made weak magnets' moments several times too large. Its competing phases and elements may have used any of our builds. Put on one zero, their energies agreed within 0.13 meV per atom in nine of ten, but about one magnetic run in fifty ended in another state."}, "notes": ["The moments are spins alone, and a site's is that within a sphere whose radius is about 0.4 of its atom's shortest bond.", "A label such as Ru1 counts that element's sites, in the structure's order.", "r²SCAN can give a metal moments that are too large, or that the real one lacks, and can choose the wrong order."], "caution": "Some of these results are doubtful; see the notes after them.", "structure": {"cell": {"a": 10.035, "b": 12.934, "c": 5.827}, "sites": [["La", "8j", 0.2253, 0.3598, 0], ["Ru", "4a", 0, 0, 0.25], ["Ru", "8j", 0.0827, 0.649, 0], ["Ga", "4b", 0.5, 0, 0.25], ["Ga", "8g", 0, 0.2033, 0.25], ["Ga", "8j", 0.1768, 0.0877, 0]], "relaxed_in": "r²SCAN", "starting_structure": "a calculated one from the Alexandria database"}, "values": {"magnetic_order": "ferromagnetic", "kind_of_order_is_decided_in_this_method": false, "net_moment_μB_per_formula_unit": 0.52, "magnetisation_T": 0.032, "site_moments_μB": {"Ru1": 0.56}, "spin_polarisation_at_fermi_level_percent": -14, "list_of_orders": [{"order": "parallel spins", "energy_meV_per_magnetic_atom": 0}, {"order": "spins opposed in half of the Ru1–Ru1 pairs at 8.19 Å", "energy_meV_per_magnetic_atom": 1.1}, {"order": "spins opposed in all of the Ru1–Ru1 pairs at 8.19 Å", "energy_meV_per_magnetic_atom": 4.8}, {"order": "no moments", "energy_meV_per_magnetic_atom": 40}]}, "ground_state": {"method": "r²SCAN", "program": "dft", "energy_above_hull_meV_per_atom": 33}, "notes_on_the_results": {"notes": ["By their coarse meshes of k-points, the list's energies can be several meV off.", "The polarisation is averaged over about 0.1 eV, and is negative since it favours the minority spin.", "The magnetic order is undecided, since the lowest states are too close to rank with confidence. One of them has opposed spins and no net moment, and the values are for another.", "This is the lowest state found from nine collinear starts. The list's distances and energies, per magnetic atom, are from rougher runs with fewer k-points, on the structure relaxed from parallel spins. With the full k-points, and relaxed only where that promised a gain, the best other state lies 1.4 meV per magnetic atom higher. The atoms that count as magnetic here are 1/3 of the Ru.", "The ground state leaves out spin–orbit coupling, which is strong on Ru, and can change or remove the moments, and with them the order and any gap."]}}